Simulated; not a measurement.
{"formula": "LiSr2Al(CN2)4", "space_group": "C2/c", "property": "refractive index and optical absorption", "method": {"name": "r²SCAN by independent particles, moved to HSE06's gap, without excitons, local fields, phonons or spin–orbit coupling", "program": "dft", "known_error": "In our tests on 54 crystals with direct gaps over 1.2 eV, it missed the refractive index measured below the gap by 3% on average, while Abbe numbers were about a quarter too high, and absorption near the edge was often only half the measured."}, "notes": ["Local fields, which are strong in a molecule or a molecular ion, would lower the index most along its bonds, and can halve the birefringence.", "The remaining notes are on the crystal's structure and ground state.", "The gap in r²SCAN is typically 20 to 30% too narrow, by our tests."], "values": {"refractive_index_at_long_wavelengths": 1.8, "electronic_permittivity": 3.23, "refractive_index_at_589_nm": 1.83, "refractive_index_at_589_nm_by_polarisation": {"at 29° from a": 1.6, "at 59° from c": 1.62, "along b": 2.2}, "birefringence_at_long_wavelengths": 0.558, "birefringence_at_589_nm": 0.601, "abbe_number": 35, "onset_of_direct_absorption_at_1_per_μm_eV": 5.61, "onset_above_band_gap_eV": 0.78, "onset_of_direct_absorption_at_10_per_μm_eV": 6.03, "direct_absorption_at_589_nm_per_μm": 0, "efficiency_of_an_ideal_solar_cell_0.5_μm_thick_by_direct_absorption_percent": 0.0}, "structure": {"cell": {"a": 7.242, "b": 19.869, "c": 7.246, "beta": 119.51}, "sites": [["Li", "4e", 0, 0.1315, 0.25], ["Sr", "4e", 0, 0.6262, 0.25], ["Sr", "4e", 0, 0.8745, 0.25], ["Al", "4e", 0, 0.3669, 0.25], ["C", "8f", 0.1253, 0.2511, 0.1241], ["C", "8f", 0.233, 0.4774, 0.4813], ["N", "8f", 0.1203, 0.3136, 0.1287], ["N", "8f", 0.134, 0.1907, 0.1157], ["N", "8f", 0.219, 0.4145, 0.4678], ["N", "8f", 0.2514, 0.4626, -0.0009]], "relaxed_in": "r²SCAN", "starting_structure": "a calculated one from the Materials Cloud three-dimensional crystals database, as copied in the data set Massive Atomic Diversity"}, "ground_state": {"method": "r²SCAN", "program": "dft", "energy_above_hull_meV_per_atom": 7, "magnetic_order": "none"}, "notes_on_the_results": {"notes": ["Every transition is moved up by 0.84 eV, which makes the least direct gap 4.90 eV, as in HSE06. The band gap in HSE06 is 4.84 eV, and without phonons nothing is absorbed between the two.", "The transition across r²SCAN's least direct gap, at Γ, is forbidden or nearly so: its Kane energy 2|p|²/m is under 0.01 eV. The first transition at that point whose mean Kane energy is 1 eV or more lies 1.19 eV higher.", "Direct absorption that is under 1 per μm, but can still matter in a thick piece, begins at the least direct gap of 4.90 eV.", "Some polarisation reaches 1 per μm at 5.52 eV, and at 6.02 eV all of them do, a spread of 0.50 eV. The first polarisation lies along b and the last at 28° from a, 90° apart.", "Up to 12 eV, the mean ε₂, smoothed, has a peak of 7.4 at 8.1 eV.", "The onsets share the error of HSE06's gap. In our tests on crystals other than halides to which it gave 4 to 6 eV, HSE06 missed 14 measured band gaps by 0.4 eV on average, nearly always too narrow, and 28 edges of absorption by as much, either way."]}, "run_times": {"this_property": ["HSE06 single point with band energies (32 atoms, 12 k-points, bands at 5 k-points): 32 s on 16 vCPUs (AMD EPYC).", "r²SCAN single point with independent-particle optics, 2 runs (32 atoms, 48 k-points): 17 s (1 k-point for the optics, 76 empty bands) and 4.3 min (117 empty bands) on 16 vCPUs (AMD EPYC).", "Together these used 82 vCPU-minutes."]}}